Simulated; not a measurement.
{"formula": "MnCu2Au5", "space_group": "Pbam", "property": "relaxed structure and formation energy", "method": {"name": "r²SCAN", "program": "our DFT code", "known_error": "On magnetic metals in our tests, it missed measured formation enthalpies by 0.08 eV per atom and volumes by 2% on average. Its competing phases and elements may have used any of our builds. Put on one zero, their energies agreed within 0.13 meV per atom in nine of ten, but about one magnetic run in fifty ended in another state."}, "notes": ["A learned potential took the relaxation's first steps, and DFT finished it. No distortion of lower symmetry was looked for, except any that an order of spins or orbitals brings, so the crystal may be unstable against one.", "The values with spin–orbit coupling rest on a further run, with no atom moved and the spins started along c. All the others leave it out. In our tests on six compounds, our DFT code and VASP differed by 0.01 eV per atom on average in the coupling's effect on the formation energy.", "The hull is built from a list of measured and predicted phases of these elements, in the same method. Most of those were relaxed by a learned potential and then loosely by DFT, which in a few left the potential's cell as it was.", "In our tests the cohesive energies of 22 transition metals missed by 0.4 eV per atom on average, and a compound carries its elements' errors in proportion.", "The states at the Fermi level are averaged over about 0.1 eV.", "A label such as Au1 counts that element's sites, in the structure's order.", "The formation energy is relative to antiferromagnetic δ-Mn (lower in r²SCAN than its usual form), fcc Cu and fcc Au.", "Our list of phases has no other structure of this formula, so none was compared.", "r²SCAN can give a metal moments that are too large, or that the real one lacks, and can choose the wrong order."], "values": {"formation_energy_eV_per_atom": -0.11, "energy_above_hull_meV_per_atom": 36, "cohesive_energy_eV_per_atom": 3.63, "band_gap_eV": 0.0, "states_at_fermi_level_per_eV_per_atom": 0.29, "unenhanced_sommerfeld_coefficient_mJ_per_K2_per_mol_of_atoms": 0.68, "density_g_per_cm3": 15.31, "volume_Å3_per_atom": 15.82, "magnetic_order": "antiferromagnetic", "kind_of_order_is_decided_in_this_method": true, "net_moment_μB_per_formula_unit": 0.0, "formation_energy_with_spin_orbit_eV_per_atom": -0.122, "band_gap_with_spin_orbit_eV": 0.0, "states_at_fermi_level_with_spin_orbit_per_eV_per_atom": 0.3, "dimensions_of_bonding": 3, "is_polar": false, "nearest_neighbours_Å": {"Mn–Au": 2.72, "Cu–Au": 2.75}, "neighbours": {"Mn": "8 Au (4 at 2.72, 2 at 2.73 and 2 at 2.81 Å) and 4 Cu at 2.90 Å [cuboctahedron]", "Cu": "10 Au at 2.75 to 2.87 Å and 2 Mn at 2.90 Å [cuboctahedron]", "Au1": "4 Cu at 2.78 Å, 2 Mn at 2.81 Å and 6 Au (4 at 2.85 and 2 at 2.89 Å) [cuboctahedron]", "Au2": "1 Mn at 2.73 Å, 4 Cu (2 at 2.75 and 2 at 2.87 Å) and 7 Au (2 at 2.81, 2 at 2.85 and 3 at 2.89 Å) [cuboctahedron]", "Au3": "2 Mn at 2.72 Å, 4 Cu at 2.75 to 2.87 Å and 6 Au (4 at 2.85 and 2 at 2.89 Å) [cuboctahedron]"}, "shortest_distances_of_other_pairs_Å": {"Cu–Cu": 3.83}, "lowest_mixture_of_other_formulas": [{"formula": "CuAu", "space_group": "P4/mmm", "share_of_atoms": 0.5, "formation_energy_eV_per_atom": -0.055, "structure_is_from": "the Materials Project"}, {"formula": "MnAu4", "space_group": "I4/m", "share_of_atoms": 0.312, "formation_energy_eV_per_atom": -0.199, "structure_is_from": "the Materials Project"}, {"formula": "MnAu2", "space_group": "I4/mmm", "share_of_atoms": 0.188, "formation_energy_eV_per_atom": -0.299, "structure_is_from": "the Materials Project"}], "energy_above_that_mixture_meV_per_atom": 36}, "structure": {"cell": {"a": 5.616, "b": 11.215, "c": 4.019}, "sites": [["Mn", "2a", 0, 0, 0], ["Cu", "4h", 0.228, 0.3729, 0.5], ["Au", "2c", 0, 0.5, 0], ["Au", "4g", 0.0296, 0.757, 0], ["Au", "4h", 0.2267, 0.1172, 0.5]], "relaxed_in": "r²SCAN", "before_relaxation": {"source": "a calculated one from the Alexandria database", "space_group": "Pbam", "cell": {"a": 5.719, "b": 11.44, "c": 3.994}, "sites": [["Mn", "2a", 0, 0, 0], ["Cu", "4h", 0.2307, 0.3733, 0.5], ["Au", "2c", 0, 0.5, 0], ["Au", "4g", 0.0271, 0.7568, 0], ["Au", "4h", 0.2271, 0.1168, 0.5]]}}, "notes_on_the_results": {"notes": ["Its electrons could fill whole bands, but these overlap the next by at least 1.31 eV."]}, "run_times": {"relaxation_and_ground_state": ["The learned potential PET-OMat, first guess at the structure, which DFT may not use (16 atoms): 12 s on 4 vCPUs (AMD EPYC).", "Our DFT code, r²SCAN single point (16 atoms, 32 k-points, spin-polarised): 42 s on 4 vCPUs (Intel Xeon).", "Our DFT code, r²SCAN single point, 16 runs (spin-polarised): from 18 s (16 atoms, 180 k-points, light settings) to 2.6 min (32 atoms, 192 k-points) on 16 vCPUs (Intel Xeon), summing to 19 min.", "Our DFT code, r²SCAN relaxation, 4 runs (spin-polarised): from 51 s (16 atoms, 160 k-points, 5 steps) to 2.8 min (32 atoms, 192 k-points, 4 steps) on 16 vCPUs (Intel Xeon), summing to 6.4 min.", "Our DFT code, r²SCAN single point with band energies (32 atoms, 192 k-points, bands at 111 k-points, spin-polarised): 5.9 min on 16 vCPUs (Intel Xeon).", "Our DFT code, r²SCAN single point with density of states (32 atoms, 63 k-points, 504-point k-mesh for the density of states, spin-polarised): 5.8 min on 16 vCPUs (Intel Xeon).", "Our DFT code, r²SCAN+SOC single point with density of states (32 atoms, 63 k-points, 504-point k-mesh for the density of states): 7.5 min on 16 vCPUs (Intel Xeon).", "Together these used 12 vCPU-hours."]}}